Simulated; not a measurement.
{"formula": "Rb2HAsO4·2H2O", "space_group": "P2_1/c", "property": "relaxed structure and formation energy", "method": {"name": "r²SCAN", "program": "dft", "known_error": "On oxides and halides in our tests, it missed measured formation enthalpies by 0.07 eV per atom and volumes by 1% on average. Its competing phases and elements may have used any of our builds. Put on one zero, their energies agreed within 0.13 meV per atom in nine of ten, but about one magnetic run in fifty ended in another state."}, "notes": ["The hull is built from a list of measured and predicted phases of these elements, in the same method. Most of those were relaxed by a learned potential and then loosely by DFT, which in a few left the potential's cell as it was.", "The formation energy leaves out zero-point energy, which matters with so much hydrogen.", "A label such as Rb1 counts that element's sites, in the structure's order.", "The formation energy is relative to bcc Rb, H₂ molecules, black As (not its usual form) and O₂ molecules.", "Our list of phases has no other structure of this formula, so none was compared.", "The gap in r²SCAN is typically 20 to 30% too narrow, by our tests."], "structure": {"cell": {"a": 7.668, "b": 13.742, "c": 7.974, "beta": 119.25}, "sites": [["Rb", "4e", 0.2411, 0.2356, 0.2519], ["Rb", "4e", 0.2461, 0.5801, 0.757], ["H", "4e", 0.1722, 0.0315, 0.8844], ["H", "4e", 0.1605, 0.0853, 0.4534], ["H", "4e", 0.2726, 0.734, 0.4981], ["H", "4e", 0.3494, 0.0832, 0.0624], ["H", "4e", 0.3374, 0.0335, 0.6272], ["As", "4e", 0.2418, 0.6408, 0.2412], ["O", "4e", 0.0679, 0.572, 0.2539], ["O", "4e", 0.1344, 0.7241, 0.0656], ["O", "4e", 0.2067, 0.0897, 0.967], ["O", "4e", 0.3018, 0.0943, 0.5517], ["O", "4e", 0.3701, 0.7045, 0.4585], ["O", "4e", 0.4219, 0.5786, 0.2264]], "relaxed_in": "r²SCAN", "before_relaxation": {"source": "a measured one from the Crystallography Open Database", "space_group": "P2_1/c", "cell": {"a": 7.609, "b": 13.782, "c": 7.926, "beta": 119.07}, "sites": [["Rb", "4e", 0.2426, 0.2348, 0.2505], ["Rb", "4e", 0.2464, 0.5797, 0.755], ["H", "4e", 0.168, 0.0454, 0.878], ["H", "4e", 0.188, 0.1027, 0.454], ["H", "4e", 0.277, 0.7276, 0.475], ["H", "4e", 0.3244, 0.1043, 0.041], ["H", "4e", 0.337, 0.0449, 0.624], ["As", "4e", 0.2438, 0.6412, 0.2422], ["O", "4e", 0.0687, 0.5742, 0.2563], ["O", "4e", 0.1357, 0.7221, 0.0623], ["O", "4e", 0.2029, 0.0913, 0.9598], ["O", "4e", 0.303, 0.0952, 0.5531], ["O", "4e", 0.3698, 0.7069, 0.4546], ["O", "4e", 0.4242, 0.5784, 0.229]]}}, "values": {"formation_energy_eV_per_atom": -1.43, "energy_above_hull_meV_per_atom": 0, "cohesive_energy_eV_per_atom": 3.79, "band_gap_eV": 4.89, "gap_is_direct": false, "least_direct_gap_eV": 4.92, "density_g_per_cm3": 3.14, "volume_Å3_per_atom": 13.09, "magnetic_order": "none", "dimensions_of_bonding": 3, "is_polar": false, "nearest_neighbours_Å": {"H–O": 0.99, "As–O": 1.68, "Rb–O": 2.81}, "neighbours": {"Rb1": "8 O at 2.81 to 3.30 Å [1 more O at 3.81 Å]", "Rb2": "12 O at 3.00 to 3.57 Å", "H1, H2, H3, H4 and H5": "1 O at 0.99 to 1.03 Å, facing 1 O at 1.52 to 1.74 Å (O–H···O 165 to 177°)", "As": "4 O (3 at 1.68 and 1 at 1.75 Å) [AsO₄ tetrahedron, angles 104 to 115°]", "O1 and O6": "1 As at 1.68 Å and 3 Rb at 3.16 to 3.55 Å", "O2": "1 H at 1.52 Å (bonded to another atom), 1 As at 1.68 Å and 3 Rb (1 at 2.81, 1 at 3.00 and 1 at 3.57 Å)", "O3 and O4": "2 H at 0.99 Å (104 to 106° apart) and 4 Rb at 2.93 to 3.24 Å", "O5": "1 H at 1.03 Å, 1 As at 1.75 Å and 3 Rb (1 at 2.86, 1 at 3.28 and 1 at 3.42 Å)"}, "shortest_distances_of_other_pairs_Å": {"Rb–As": 3.84}, "lowest_mixture_of_other_formulas": [{"formula": "Rb2HAsO4·6H2O", "space_group": "Cc", "share_of_atoms": 0.619, "formation_energy_eV_per_atom": -1.253, "structure_is_by_analogy": true}, {"formula": "Rb3H3As2O8", "space_group": "P1", "share_of_atoms": 0.254, "formation_energy_eV_per_atom": -1.584, "structure_is_by_analogy": true}, {"formula": "Rb3AsO4", "space_group": "Pnma", "share_of_atoms": 0.127, "formation_energy_eV_per_atom": -1.857, "structure_is_by_analogy": true}], "energy_above_that_mixture_meV_per_atom": -16}, "measured": ["Measured at 100 K: a = 7.609 Å, b = 13.782 Å, c = 7.926 Å and β = 119.07° (Stöger and Weil, Acta Crystallographica C, 2013; COD 2019424). The relaxed volume is 0.9% larger. In the measured cell, the relaxed fractional coordinates put every atom but H within 0.06 Å of its measured place, and every H within 0.35 Å. A measured place of H is often rough, above all where it was found with X-rays, which hardly see H and put it too near the atom that it is bonded to.", "Measured: volume 12.97 Å³/atom (100 K, diffraction)."], "notes_on_the_results": {"notes": ["DFT reaches this structure both by itself and after a learned potential has taken the relaxation's first steps. No distortion of lower symmetry was looked for, except any that an order of spins or orbitals brings, so the crystal may be unstable against one.", "The relaxed crystal is itself among the listed phases, one from the Materials Project, and the Materials Project or the COD lists a sample in its space group.", "No moments survive from a start with parallel spins.", "The band gap is indirect, from a point near k = (0.52, 0, −0.37) to Γ. The least direct gap lies at Γ. Here k is in the reciprocal axes of the conventional cell."]}, "run_times": {"relaxation_and_ground_state": ["The learned potential PET-MAD, first guess at the structure, which DFT may not use (56 atoms): 20 s on 4 vCPUs (AMD EPYC).", "r²SCAN single point, 3 runs (56 atoms): from 19 s (18 k-points, spin-polarised) to 22 s (60 k-points) on 16 vCPUs (AMD EPYC), summing to 61 s.", "r²SCAN relaxation, 2 runs (56 atoms): 19 s (8 k-points, 10 steps) and 23 s (18 k-points, 7 steps) on 16 vCPUs (AMD EPYC).", "r²SCAN single point with band energies, 2 runs (56 atoms, 18 k-points): 21 s (bands at 29 k-points) and 38 s (bands at 85 k-points) on 16 vCPUs (AMD EPYC).", "Together these used 45 vCPU-minutes."]}}